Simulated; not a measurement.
{"formula": "V0.5Ni0.5B", "space_group": "Cmcm", "property": "random alloy", "of": {"alloy": "V1-xNixB", "x": 0.5}, "method": {"name": "r²SCAN on a special quasirandom cell of 60 atoms, at 0 K and without the entropy of mixing", "program": "The DFT code, and icet 4.0 for the arrangement", "known_error": "We have no test on such alloys, and in our tests on eight alloys of two metals, the mixing energy missed the measured or fitted one by 17 meV per atom on average, and by 48 in Cu–Au."}, "notes": ["Neither end member was found to have moments, and the cell was calculated without spin.", "The distances are means over each shared site's 7 nearest atoms.", "The formation energy is relative to bcc V, ferromagnetic fcc Ni and α-rhombohedral B."], "structure": {"cell": {"a": 3.013, "b": 7.742, "c": 2.934}, "sites": [[{"V": 0.5, "Ni": 0.5}, "4c", 0, 0.1442, 0.25], ["B", "4c", 0, 0.4359, 0.25]], "relaxed_in": "r²SCAN", "starting_structure": "one between the relaxed VB and NiB, both begun in the structure of VB, which is a measured one from the Crystallography Open Database"}, "values": {"mixing_energy_meV_per_atom": 101.6, "interaction_parameter_eV_per_shared_site": 0.813, "formation_energy_eV_per_atom": -0.48, "density_g_per_cm3": 6.37, "volume_Å3_per_atom": 8.55, "volume_above_vegards_law_percent": 1.5, "mean_nearest_neighbour_distances_Å": {"V–B": 2.22, "Ni–B": 2.2}}, "ground_state": {"method": "r²SCAN", "program": "dft", "energy_above_hull_meV_per_atom": 159}, "notes_on_the_results": {"notes": ["Among measured and predicted phases the hull is of V3B4 (P-4m2), Ni2B (I4/mcm) and VB2 (P6/mmm), and lies 57 meV per atom below the end members in this structure, from which the mixing energy is taken.", "The mixing energy takes the end members on the cell's own k-points, and would be 101.5 meV per atom with them on their usual meshes. In our tests on small cells of metals, the k-points left errors of up to 4 meV per atom in the mixing energy.", "The structure is the supercell's average, in VB's symmetry, and the atoms lie up to 0.09 Å from its sites. A learned potential took the relaxation's first steps, and DFT finished it.", "Another structure of this formula, one built by analogy with a form of NbNiB₂, in space group Pnma, lies 77 meV per atom below the crystal. That structure has a formation energy of −0.556 eV per atom and 8.6 Å³ per atom, and is listed with 16 atoms in its primitive cell. On its own mesh of k-points, that structure's gap is zero in r²SCAN."]}, "run_times": {"this_property": ["r²SCAN single point, 16 runs: from 4 s (4 atoms, 960 k-points, light settings) to 33 s (4 atoms, 2,700 k-points) on 4 vCPUs (AMD EPYC), summing to 2.2 min.", "r²SCAN single point, 3 runs: from 6 s (8 atoms, 486 k-points, spin-polarised, light settings) to 3.2 min (60 atoms, 180 k-points) on 16 vCPUs (AMD EPYC), summing to 3.5 min.", "r²SCAN relaxation, 4 runs (4 atoms): from 6 s (576 k-points, 7 steps) to 12 s (1,200 k-points, 7 steps) on 4 vCPUs (AMD EPYC), summing to 37 s.", "r²SCAN relaxation, 3 runs: from 10 s (4 atoms, 5,760 k-points, 5 steps) to 3.5 min (60 atoms, 100 k-points, 6 steps) on 16 vCPUs (AMD EPYC), summing to 4.0 min.", "r²SCAN single point with band energies, 2 runs (4 atoms): 9 s (1,200 k-points, bands at 876 k-points) and 12 s (1,440 k-points, bands at 1,002 k-points) on 4 vCPUs (AMD EPYC).", "The learned potential PET-OMat, first guess at the structure, which DFT may not use (4 atoms): 10 s on 4 vCPUs (AMD EPYC).", "The learned potential PET-MAD, relaxations of the shaken end members, with the choice of their supercell (60 atoms): 30 s on 4 vCPUs (AMD EPYC).", "icet and the learned potential PET-MAD, search for a special quasirandom structure, and its relaxation to start DFT from (60 atoms): 29 s on 4 vCPUs (Intel Xeon).", "Together these used 2.3 vCPU-hours.", "Its runs, timed or not, include those on its pure end members."]}}